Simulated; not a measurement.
{"formula": "Sr2Ni2In3", "space_group": "C2/m", "property": "optical response and colour of a metal", "method": {"name": "r²SCAN", "program": "dft", "known_error": "In our tests on 21 metals, its reflectance near 633 nm missed the measured one by 4 percentage points in the median, but by 19 to 28 in copper, TiN and AuAl₂, and in an earlier test by 38 in VN."}, "notes": ["The spectrum is that of independent particles, without local fields or spin–orbit coupling. The free electrons' damping isn't calculated, but taken as 0.1 eV. The transitions between bands are smeared by 0.1 eV, and their lifetimes, which would smooth peaks and dips, are left out.", "A reflectance is a flat surface's at normal incidence, and the colour is that of its mirror reflection in daylight. They and ε are means over polarisations. The film is free-standing and has that mean ε, and the sunlight is AM1.5G. The sphere is far smaller than the wavelength, and a value for a range is a mean over photon energy.", "The lowest plasmon is taken as the first energy at which ε₁ rises through zero with an ε₂ under 2, or under 5 if that zero is sharp. The strongest peak of energy loss can lie far higher. Over 8 eV ε₁ often grazes zero, so the plasmon can be many eV wide, and another zero could have counted. Its energy hasn't been tested against measurement."], "structure": {"cell": {"a": 11.22, "b": 4.34, "c": 7.831, "beta": 119.7}, "sites": [["Sr", "4i", 0.3611, 0, 0.2273], ["Ni", "4i", 0.3793, 0, 0.8034], ["In", "2a", 0, 0, 0], ["In", "4i", 0.1476, 0, 0.4449]], "relaxed_in": "r²SCAN", "starting_structure": "a calculated one from the Alexandria database"}, "values": {"unscreened_plasma_energy_of_free_electrons_eV": 3.54, "least_unscreened_plasma_energy_over_polarisations_eV": 2.85, "polarisation_of_plasmon_and_onset": "in the direction in which the crystal conducts best", "lowest_plasmon_eV": 11.22, "interband_onset_eV": null, "reflectance_percent": {"450 nm": 48, "550 nm": 52, "633 nm": 53, "650 nm": 54}, "permittivity_at_633_nm": {"ε1": -2.7, "ε2": 16}, "interband_ε2": {"0.5 eV": 53, "0.75 eV": 40, "1 eV": 26, "1.25 eV": 21, "1.5 eV": 19, "2 eV": 15, "3 eV": 9.5, "5 eV": 4.9}, "plasmonic_quality_−ε1/ε2_at_633_nm": 0.17, "colour_CIELAB": {"L*": 77, "a*": 0, "b*": 3, "C*": 3}, "sunlight_absorbed_by_an_opaque_piece_percent": 43, "daylight_through_a_10_nm_film_percent": 30, "width_of_hyperbolic_range_eV": 0.0, "absorption_of_a_small_sphere_in_water_um2_per_um3": {"400 to 700 nm": 21, "700 to 1350 nm": 6.8}, "mean_interband_ε2_from_800_to_2500_nm": 31}, "ground_state": {"method": "r²SCAN", "program": "dft", "energy_above_hull_meV_per_atom": 96, "magnetic_order": "none"}, "notes_on_the_results": {"notes": ["The free electrons' plasma energy is 3.54 eV (4.1 along b, 3.6 nearly perpendicular to the ab plane and 2.9 at 5° from a). The plasmon is given for light polarised in the direction in which the crystal conducts best. With the transitions between bands, the lowest plasmon lies at 11.22 eV, where that polarisation's ε₁ rises through zero and ε₂, with the free electrons' part, is 0.57.", "For light polarised in the direction in which the crystal conducts best, the ε₂ of the transitions between bands is already over 1 at 0.3 eV, the lowest energy that is looked at, so no onset is given. A clear window, in which it stays under 1 just above the plasmon, is looked for only where the plasmon lies under 5 eV.", "At 633 nm, depending on the polarisation, the reflectance runs from 51 to 55%, a contrast of 5 points by the unrounded values.", "The absorption of a small sphere of it in water has no strong, clear peak between 0.5 and 5 eV, but rises to 97 μm² per μm³ by 5 eV. The sphere's plasmon needs ε₁ near −3.5 and a small ε₂.", "From 2.65 eV to 4.23 eV, ε₁ is negative for one polarisation and positive for another, and that is the widest of several such stretches. But to count as hyperbolic it has to be larger in size than ε₂ in both, and no such range is 0.05 eV wide. Within that stretch it comes nearest at 3.24 eV, where ε is −3.7 + 11i at 52° from c and 1.3 + 7.6i at 22° from a."]}, "run_times": {"this_property": ["r²SCAN single point with independent-particle optics (7 atoms, 400 k-points, 200-point k-mesh for the optics, 116 bands, k·p interpolation between the k-points): 1.8 min on 4 vCPUs (AMD EPYC)."]}}